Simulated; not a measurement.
{"material": "amorphous Y₀.₆Ti₀.₄O₁.₇ on GaN", "family": "amorphous insulators on GaN and silicon carbide", "design": {"channel": "GaN", "host": "Y", "guest": "Ti", "share": 0.4, "nitrogen": 0}, "what": "one periodic stack of amorphous Y₀.₆Ti₀.₄O₁.₇ and GaN(0001), with two interfaces", "formula": "Ga120Ti16Y24H18N120O77", "method": "Quenched from the melt with the learned potential PET-MAD, and partly relaxed in r²SCAN with the channel's inner planes held. The barriers use this stack's line-up, HSE06 edges for the channel, and dielectric-dependent PBE0 edges for the vibrating glass. The channel is two mirrored halves, whose backs are capped with hydrogen and face each other across a gap.", "check_against_measurements": {"summary": "Barriers for holes were compared with 18 photoemission values from three groups, mostly of simple oxides on GaN. A change of insulator within one group's values was 0.63 eV off, against 1.03 eV for predicting no change, but among the metal oxides alone it was hardly better than predicting no change. Barriers for electrons failed the same check (1.6 eV off, no better than no change), and oxynitrides, the interface's own dipole and the other properties are unchecked.", "properties": {"barrier for holes": {"bar": "missed, with an error in a change of 0.63 eV, where 0.5 was allowed and predicting no change gives 1.03", "least_change_taken_as_resolved": "0.65 eV"}}, "failed": {"barrier for electrons": "an error in a change of 1.63 eV, against a bar of 0.50 and 1.60 for predicting no change"}}, "known_limit": "Against 12 measured cases on GaN and SiC, ten of this method's conduction edges were within about 0.8 eV, as often high as low. MgO's was about 3 eV too low, and that of an oxide of Al and Ti 1.5 eV too high. So a change in the barrier for electrons between insulators was no better than predicting none.", "caveats": ["By our own rule, a cell is partly crystallised if its cations' strongest Bragg peak is over half a perfect crystal's. Glassy ones have 0.15 to 0.4 of it, and some lie between.", "The hybrid's gaps of these glasses can miss those of real films by about 2 eV either way. Silica's is 9.9 eV against a measured 8.9 (Afanas'ev and Stesmans, 2000), and MgO's barriers on GaN are 2.3 eV for holes and 0.1 for electrons, against a measured 1.2 and 2.8 (Supardan and colleagues, 2019)."], "quench_ps": 13.8, "partly_crystallised": false, "strongest_bragg_peak_of_the_cations": 0.323, "barriers_ev": {"electrons": 1.26, "holes": 1.054}, "r2scan_gap_at_one_k_point_ev": 2.118, "largest_force_left_ev_angstrom": 0.079, "structure_from_learned_potential": {"lattice_angstrom": [[9.567, 5.524, 0.0], [-9.567, 5.524, 0.0], [0.0, 0.0, 47.125]], "sites_fractional": [["Ga", 0.0012, 0.5004, 0.5948], ["Ga", 0.1694, 0.832, 0.5952], ["Ga", 0.0015, 0.9972, 0.5968], ["Ga", 0.1735, 0.3349, 0.5962], ["Ga", 0.335, 0.6671, 0.594], ["Ga", 0.3345, 0.1641, 0.5944], ["Ga", 0.5013, 0.4993, 0.5956], ["Ga", 0.6665, 0.8331, 0.5942], ["Ga", 0.5005, 0.9978, 0.5946], ["Ga", 0.6639, 0.3293, 0.5942], ["Ga", 0.838, 0.6638, 0.5952], ["Ga", 0.8328, 0.164, 0.5947], ["N", 0.1669, 0.6655, 0.5811], ["N", 0.3342, 0.9975, 0.5812], ["N", 0.167, 0.1645, 0.5822], ["N", 0.3357, 0.501, 0.5816], ["N", 0.5016, 0.833, 0.5807], ["N", 0.4993, 0.3323, 0.5813], ["N", 0.67, 0.6661, 0.5826], ["N", 0.8366, 0.9991, 0.5818], ["N", 0.6672, 0.164, 0.581], ["N", 0.8315, 0.4955, 0.5813], ["N", 0.0031, 0.8331, 0.5819], ["N", 0.003, 0.3322, 0.5829], ["Ga", 0.1666, 0.6668, 0.5401], ["Ga", 0.3333, 0.9995, 0.5401], ["Ga", 0.1663, 0.1661, 0.5407], ["Ga", 0.3335, 0.4999, 0.5403], ["Ga", 0.5003, 0.8335, 0.5398], ["Ga", 0.4998, 0.3333, 0.5401], ["Ga", 0.6671, 0.6664, 0.5407], ["Ga", 0.8343, 1.0, 0.5404], ["Ga", 0.6667, 0.1661, 0.54], ["Ga", 0.8331, 0.4995, 0.5401], ["Ga", 0.0007, 0.8338, 0.5405], ["Ga", 0.0008, 0.3333, 0.5408], ["N", 0.0, 0.5, 0.5267], ["N", 0.1667, 0.8333, 0.5267], ["N", 0.0, 0.0, 0.5267], ["N", 0.1667, 0.3333, 0.5267], ["N", 0.3333, 0.6667, 0.5267], ["N", 0.3333, 0.1667, 0.5267], ["N", 0.5, 0.5, 0.5267], ["N", 0.6667, 0.8333, 0.5267], ["N", 0.5, 0.0, 0.5267], ["N", 0.6667, 0.3333, 0.5267], ["N", 0.8333, 0.6667, 0.5267], ["N", 0.8333, 0.1667, 0.5267], ["Ga", 0.0, 0.5, 0.4852], ["Ga", 0.1667, 0.8333, 0.4852], ["Ga", 0.0, 0.0, 0.4852], ["Ga", 0.1667, 0.3333, 0.4852], ["Ga", 0.3333, 0.6667, 0.4852], ["Ga", 0.3333, 0.1667, 0.4852], ["Ga", 0.5, 0.5, 0.4852], ["Ga", 0.6667, 0.8333, 0.4852], ["Ga", 0.5, 0.0, 0.4852], ["Ga", 0.6667, 0.3333, 0.4852], ["Ga", 0.8333, 0.6667, 0.4852], ["Ga", 0.8333, 0.1667, 0.4852], ["N", 0.1667, 0.6667, 0.4716], ["N", 0.3333, 1.0, 0.4716], ["N", 0.1667, 0.1667, 0.4716], ["N", 0.3333, 0.5, 0.4716], ["N", 0.5, 0.8333, 0.4716], ["N", 0.5, 0.3333, 0.4716], ["N", 0.6667, 0.6667, 0.4716], ["N", 0.8333, 1.0, 0.4716], ["N", 0.6667, 0.1667, 0.4716], ["N", 0.8333, 0.5, 0.4716], ["N", 0.0, 0.8333, 0.4716], ["N", 1.0, 0.3333, 0.4716], ["Ga", 0.1667, 0.6667, 0.4301], ["Ga", 0.3333, 1.0, 0.4301], ["Ga", 0.1667, 0.1667, 0.4301], ["Ga", 0.3333, 0.5, 0.4301], ["Ga", 0.5, 0.8333, 0.4301], ["Ga", 0.5, 0.3333, 0.4301], ["Ga", 0.6667, 0.6667, 0.4301], ["Ga", 0.8333, 1.0, 0.4301], ["Ga", 0.6667, 0.1667, 0.4301], ["Ga", 0.8333, 0.5, 0.4301], ["Ga", 0.0, 0.8333, 0.4301], ["Ga", 1.0, 0.3333, 0.4301], ["N", 0.0, 0.5, 0.4165], ["N", 0.1667, 0.8333, 0.4165], ["N", 0.0, 0.0, 0.4165], ["N", 0.1667, 0.3333, 0.4165], ["N", 0.3333, 0.6667, 0.4165], ["N", 0.3333, 0.1667, 0.4165], ["N", 0.5, 0.5, 0.4165], ["N", 0.6667, 0.8333, 0.4165], ["N", 0.5, 0.0, 0.4165], ["N", 0.6667, 0.3333, 0.4165], ["N", 0.8333, 0.6667, 0.4165], ["N", 0.8333, 0.1667, 0.4165], ["Ga", 0.0, 0.5, 0.3749], ["Ga", 0.1667, 0.8333, 0.3749], ["Ga", 0.0, 0.0, 0.3749], ["Ga", 0.1667, 0.3333, 0.3749], ["Ga", 0.3333, 0.6667, 0.3749], ["Ga", 0.3333, 0.1667, 0.3749], ["Ga", 0.5, 0.5, 0.3749], ["Ga", 0.6667, 0.8333, 0.3749], ["Ga", 0.5, 0.0, 0.3749], ["Ga", 0.6667, 0.3333, 0.3749], ["Ga", 0.8333, 0.6667, 0.3749], ["Ga", 0.8333, 0.1667, 0.3749], ["N", 0.1667, 0.6667, 0.3614], ["N", 0.3333, 1.0, 0.3614], ["N", 0.1667, 0.1667, 0.3614], ["N", 0.3333, 0.5, 0.3614], ["N", 0.5, 0.8333, 0.3614], ["N", 0.5, 0.3333, 0.3614], ["N", 0.6667, 0.6667, 0.3614], ["N", 0.8333, 1.0, 0.3614], ["N", 0.6667, 0.1667, 0.3614], ["N", 0.8333, 0.5, 0.3614], ["N", 0.0, 0.8333, 0.3614], ["N", 1.0, 0.3333, 0.3614], ["H", 0.3333, 1.0, 0.3397], ["H", 0.1667, 0.1667, 0.3397], ["H", 0.3333, 0.5, 0.3397], ["H", 0.5, 0.8333, 0.3397], ["H", 0.6667, 0.6667, 0.3397], ["H", 0.6667, 0.1667, 0.3397], ["H", 0.8333, 0.5, 0.3397], ["H", 0.0, 0.8333, 0.3397], ["H", 1.0, 0.3333, 0.3397], ["Ga", 0.0034, 0.4999, 0.999], ["Ga", 0.1688, 0.8344, 0.0008], ["Ga", 0.0054, 0.0046, 0.9992], ["Ga", 0.1711, 0.3378, 0.0007], ["Ga", 0.3372, 0.6692, 0.9999], ["Ga", 0.3386, 0.1699, 0.9987], ["Ga", 0.5035, 0.5074, 0.9996], ["Ga", 0.6724, 0.8377, 0.998], ["Ga", 0.5032, 0.0012, 0.0021], ["Ga", 0.6629, 0.3316, 0.9996], ["Ga", 0.8357, 0.6738, 0.0016], ["Ga", 0.8346, 0.1661, 0.9989], ["N", 0.1684, 0.666, 0.0135], ["N", 0.3364, 0.0032, 0.0137], ["N", 0.1726, 0.17, 0.0132], ["N", 0.3367, 0.5048, 0.0141], ["N", 0.5047, 0.8351, 0.0133], ["N", 0.501, 0.3385, 0.0131], ["N", 0.6692, 0.6727, 0.0142], ["N", 0.837, 0.0014, 0.0131], ["N", 0.6691, 0.1694, 0.0137], ["N", 0.8336, 0.5003, 0.0121], ["N", 0.0051, 0.8382, 0.014], ["N", 0.9998, 0.3326, 0.0131], ["Ga", 0.1669, 0.6662, 0.0549], ["Ga", 0.3336, 0.0008, 0.0551], ["Ga", 0.1676, 0.1668, 0.0546], ["Ga", 0.334, 0.5008, 0.0551], ["Ga", 0.5011, 0.833, 0.0549], ["Ga", 0.4999, 0.3341, 0.0547], ["Ga", 0.6666, 0.6678, 0.0551], ["Ga", 0.8336, 0.9998, 0.0545], ["Ga", 0.6677, 0.1675, 0.0551], ["Ga", 0.8335, 0.4997, 0.0544], ["Ga", 0.001, 0.8346, 0.0552], ["Ga", 0.9997, 0.333, 0.0547], ["N", 0.0, 0.5, 0.0687], ["N", 0.1667, 0.8333, 0.0687], ["N", 0.0, 0.0, 0.0687], ["N", 0.1667, 0.3333, 0.0687], ["N", 0.3333, 0.6667, 0.0687], ["N", 0.3333, 0.1667, 0.0687], ["N", 0.5, 0.5, 0.0687], ["N", 0.6667, 0.8333, 0.0687], ["N", 0.5, 0.0, 0.0687], ["N", 0.6667, 0.3333, 0.0687], ["N", 0.8333, 0.6667, 0.0687], ["N", 0.8333, 0.1667, 0.0687], ["Ga", 0.0, 0.5, 0.1102], ["Ga", 0.1667, 0.8333, 0.1102], ["Ga", 0.0, 0.0, 0.1102], ["Ga", 0.1667, 0.3333, 0.1102], ["Ga", 0.3333, 0.6667, 0.1102], ["Ga", 0.3333, 0.1667, 0.1102], ["Ga", 0.5, 0.5, 0.1102], ["Ga", 0.6667, 0.8333, 0.1102], ["Ga", 0.5, 0.0, 0.1102], ["Ga", 0.6667, 0.3333, 0.1102], ["Ga", 0.8333, 0.6667, 0.1102], ["Ga", 0.8333, 0.1667, 0.1102], ["N", 0.1667, 0.6667, 0.1238], ["N", 0.3333, 1.0, 0.1238], ["N", 0.1667, 0.1667, 0.1238], ["N", 0.3333, 0.5, 0.1238], ["N", 0.5, 0.8333, 0.1238], ["N", 0.5, 0.3333, 0.1238], ["N", 0.6667, 0.6667, 0.1238], ["N", 0.8333, 1.0, 0.1238], ["N", 0.6667, 0.1667, 0.1238], ["N", 0.8333, 0.5, 0.1238], ["N", 0.0, 0.8333, 0.1238], ["N", 1.0, 0.3333, 0.1238], ["Ga", 0.1667, 0.6667, 0.1653], ["Ga", 0.3333, 1.0, 0.1653], ["Ga", 0.1667, 0.1667, 0.1653], ["Ga", 0.3333, 0.5, 0.1653], ["Ga", 0.5, 0.8333, 0.1653], ["Ga", 0.5, 0.3333, 0.1653], ["Ga", 0.6667, 0.6667, 0.1653], ["Ga", 0.8333, 1.0, 0.1653], ["Ga", 0.6667, 0.1667, 0.1653], ["Ga", 0.8333, 0.5, 0.1653], ["Ga", 0.0, 0.8333, 0.1653], ["Ga", 1.0, 0.3333, 0.1653], ["N", 0.0, 0.5, 0.1789], ["N", 0.1667, 0.8333, 0.1789], ["N", 0.0, 0.0, 0.1789], ["N", 0.1667, 0.3333, 0.1789], ["N", 0.3333, 0.6667, 0.1789], ["N", 0.3333, 0.1667, 0.1789], ["N", 0.5, 0.5, 0.1789], ["N", 0.6667, 0.8333, 0.1789], ["N", 0.5, 0.0, 0.1789], ["N", 0.6667, 0.3333, 0.1789], ["N", 0.8333, 0.6667, 0.1789], ["N", 0.8333, 0.1667, 0.1789], ["Ga", 0.0, 0.5, 0.2205], ["Ga", 0.1667, 0.8333, 0.2205], ["Ga", 0.0, 0.0, 0.2205], ["Ga", 0.1667, 0.3333, 0.2205], ["Ga", 0.3333, 0.6667, 0.2205], ["Ga", 0.3333, 0.1667, 0.2205], ["Ga", 0.5, 0.5, 0.2205], ["Ga", 0.6667, 0.8333, 0.2205], ["Ga", 0.5, 0.0, 0.2205], ["Ga", 0.6667, 0.3333, 0.2205], ["Ga", 0.8333, 0.6667, 0.2205], ["Ga", 0.8333, 0.1667, 0.2205], ["N", 0.1667, 0.6667, 0.234], ["N", 0.3333, 1.0, 0.234], ["N", 0.1667, 0.1667, 0.234], ["N", 0.3333, 0.5, 0.234], ["N", 0.5, 0.8333, 0.234], ["N", 0.5, 0.3333, 0.234], ["N", 0.6667, 0.6667, 0.234], ["N", 0.8333, 1.0, 0.234], ["N", 0.6667, 0.1667, 0.234], ["N", 0.8333, 0.5, 0.234], ["N", 0.0, 0.8333, 0.234], ["N", 1.0, 0.3333, 0.234], ["H", 0.3333, 1.0, 0.2557], ["H", 0.1667, 0.1667, 0.2557], ["H", 0.3333, 0.5, 0.2557], ["H", 0.5, 0.8333, 0.2557], ["H", 0.6667, 0.6667, 0.2557], ["H", 0.6667, 0.1667, 0.2557], ["H", 0.8333, 0.5, 0.2557], ["H", 0.0, 0.8333, 0.2557], ["H", 1.0, 0.3333, 0.2557], ["O", 0.6751, 0.8482, 0.9576], ["Y", 0.1732, 0.9928, 0.6657], ["Y", 0.9566, 0.1624, 0.8771], ["Y", 0.4863, 0.4878, 0.8835], ["Y", 0.0126, 0.1765, 0.6619], ["O", 0.3402, 0.6954, 0.6324], ["O", 0.799, 0.1501, 0.7898], ["O", 0.9143, 0.6765, 0.9108], ["O", 0.1945, 0.0539, 0.7356], ["O", 0.6114, 0.918, 0.7332], ["O", 0.344, 0.1485, 0.6336], ["Y", 0.8077, 0.7943, 0.662], ["O", 0.8568, 0.8158, 0.8654], ["O", 0.1032, 0.1215, 0.85], ["Y", 0.3843, 0.0036, 0.8148], ["Ti", 0.698, 0.6063, 0.7912], ["Ti", 0.8499, 0.6535, 0.8755], ["O", 0.1986, 0.1915, 0.6812], ["O", 0.1861, 0.6914, 0.6793], ["Y", 0.431, 0.714, 0.8168], ["O", 0.5986, 0.1781, 0.8242], ["O", 0.9996, 0.4957, 0.9594], ["O", 0.8038, 0.1345, 0.9606], ["O", 0.1896, 0.8279, 0.9623], ["O", 0.225, 0.7085, 0.9114], ["Ti", 0.4964, 0.173, 0.6565], ["O", 0.3432, 0.6209, 0.736], ["O", 0.3513, 0.6868, 0.9598], ["O", 0.0913, 0.3042, 0.9062], ["O", 0.9188, 0.4663, 0.8038], ["O", 0.6849, 0.4834, 0.872], ["Y", 0.7595, 0.3883, 0.8374], ["O", 0.0129, 0.7708, 0.749], ["Y", 0.5319, 0.7124, 0.7094], ["O", 0.6104, 0.4314, 0.8074], ["O", 0.9942, 0.3316, 0.6838], ["O", 0.3682, 0.008, 0.6814], ["O", 0.3915, 0.1712, 0.7888], ["O", 0.6688, 0.8519, 0.6335], ["O", 0.3584, 0.172, 0.9589], ["Ti", 0.6864, 0.0188, 0.9343], ["O", 0.6447, 0.3182, 0.9596], ["Y", 0.712, 0.9352, 0.7734], ["Ti", 0.2151, 0.0964, 0.8759], ["Ti", 0.3014, 0.483, 0.7615], ["O", 0.7102, 0.688, 0.7011], ["O", 0.805, 0.0023, 0.9068], ["O", 0.65, 0.6831, 0.9088], ["Y", 0.5243, 0.0424, 0.7166], ["O", 0.2448, 0.5285, 0.7934], ["O", 0.837, 0.6847, 0.9629], ["Y", 0.1893, 0.1941, 0.9363], ["Y", 0.8821, 0.8521, 0.9309], ["O", 0.9647, 0.4804, 0.739], ["O", 0.0195, 0.0154, 0.9603], ["Ti", 0.3385, 0.813, 0.6569], ["O", 0.0019, 0.9912, 0.6364], ["O", 0.9963, 0.8009, 0.6809], ["O", 0.4979, 0.9933, 0.6342], ["O", 0.5026, 0.9979, 0.9614], ["Ti", 0.6676, 0.9891, 0.6567], ["Y", 0.6588, 0.8378, 0.8742], ["Ti", 0.0111, 0.6634, 0.658], ["Y", 0.9566, 0.9327, 0.8238], ["O", 0.8963, 0.5317, 0.6839], ["O", 0.5241, 0.2268, 0.7384], ["O", 0.5187, 0.8488, 0.9137], ["O", 0.1402, 0.358, 0.7452], ["O", 0.8207, 0.1552, 0.6346], ["O", 0.8671, 0.6718, 0.6339], ["O", 0.4999, 0.641, 0.853], ["Y", 0.8287, 0.5106, 0.9429], ["O", 0.6454, 0.1475, 0.679], ["O", 0.8008, 0.9894, 0.6784], ["O", 0.2737, 0.7685, 0.8314], ["O", 0.5316, 0.9251, 0.7967], ["O", 0.7008, 0.5299, 0.7576], ["O", 0.1957, 0.3311, 0.635], ["Y", 0.1243, 0.505, 0.71], ["O", 0.6444, 0.1506, 0.9177], ["O", 0.3687, 0.4812, 0.6889], ["O", 0.3401, 0.2584, 0.893], ["O", 0.411, 0.3939, 0.7578], ["Ti", 0.0832, 0.9388, 0.7633], ["O", 0.9373, 0.9649, 0.7763], ["Y", 0.3579, 0.864, 0.8784], ["O", 0.5168, 0.5525, 0.9618], ["Ti", 0.3592, 0.3764, 0.6593], ["O", 0.8305, 0.2298, 0.8505], ["O", 0.6001, 0.7025, 0.787], ["O", 0.4908, 0.4895, 0.6343], ["Ti", 0.7001, 0.0865, 0.8272], ["O", 0.5013, 0.8526, 0.6793], ["Ti", 0.5194, 0.3181, 0.7725], ["Y", 0.3395, 0.2534, 0.7191], ["O", 0.3653, 0.9944, 0.9166], ["O", 0.644, 0.2985, 0.633], ["O", 0.7853, 0.9691, 0.833], ["Ti", 0.3185, 0.829, 0.9404], ["O", 0.9908, 0.5135, 0.6335], ["O", 0.8635, 0.7081, 0.809], ["O", 0.5488, 0.9383, 0.8527], ["O", 0.2909, 0.0034, 0.8576], ["Ti", 0.5031, 0.1406, 0.9401], ["Y", 0.1682, 0.4923, 0.9319], ["Y", 0.0597, 0.6818, 0.8134], ["O", 0.0834, 0.0196, 0.9035], ["Ti", 0.5166, 0.6747, 0.9369], ["O", 0.4735, 0.2976, 0.6785], ["Y", 0.8293, 0.3404, 0.6612], ["Y", 0.9668, 0.3558, 0.7743], ["O", 0.1793, 0.8289, 0.6353], ["Y", 0.8556, 0.6138, 0.7237], ["O", 0.3756, 0.5447, 0.9136], ["O", 0.1862, 0.3533, 0.9624], ["O", 0.1472, 0.9122, 0.7992], ["O", 0.9549, 0.6072, 0.8539]]}, "structure_after_r2scan": {"lattice_angstrom": [[9.567, 5.524, 0.0], [-9.567, 5.524, 0.0], [0.0, 0.0, 47.125]], "sites_fractional": [["Ga", 1.0, 0.4997, 0.5952], ["Ga", 0.1677, 0.8308, 0.5951], ["Ga", 0.9997, 0.9967, 0.5967], ["Ga", 0.1724, 0.3341, 0.5965], ["Ga", 0.3337, 0.6662, 0.5943], ["Ga", 0.333, 0.1635, 0.5944], ["Ga", 0.5001, 0.4983, 0.5959], ["Ga", 0.6651, 0.8328, 0.5944], ["Ga", 0.499, 0.997, 0.5947], ["Ga", 0.6625, 0.3287, 0.5942], ["Ga", 0.8363, 0.6629, 0.5955], ["Ga", 0.8312, 0.1634, 0.595], ["N", 0.1657, 0.6646, 0.5813], ["N", 0.3329, 0.9969, 0.5813], ["N", 0.1657, 0.164, 0.5823], ["N", 0.3349, 0.5003, 0.5818], ["N", 0.5002, 0.8323, 0.5808], ["N", 0.4981, 0.3317, 0.5813], ["N", 0.6687, 0.6657, 0.5829], ["N", 0.835, 0.9988, 0.5819], ["N", 0.6659, 0.1634, 0.5812], ["N", 0.8306, 0.495, 0.5815], ["N", 0.0015, 0.8322, 0.582], ["N", 0.0019, 0.3317, 0.5832], ["Ga", 0.1665, 0.6666, 0.5401], ["Ga", 0.3332, 0.9995, 0.5401], ["Ga", 0.1661, 0.1662, 0.5407], ["Ga", 0.3334, 0.4999, 0.5405], ["Ga", 0.5001, 0.8335, 0.5399], ["Ga", 0.4997, 0.3333, 0.5401], ["Ga", 0.667, 0.6663, 0.5408], ["Ga", 0.8341, 0.0, 0.5405], ["Ga", 0.6665, 0.1661, 0.54], ["Ga", 0.833, 0.4995, 0.5402], ["Ga", 0.0004, 0.8337, 0.5406], ["Ga", 0.0007, 0.3332, 0.5409], ["N", 0.0, 0.5, 0.5267], ["N", 0.1667, 0.8333, 0.5267], ["N", 0.0, 0.0, 0.5267], ["N", 0.1667, 0.3333, 0.5267], ["N", 0.3333, 0.6667, 0.5267], ["N", 0.3333, 0.1667, 0.5267], ["N", 0.5, 0.5, 0.5267], ["N", 0.6667, 0.8333, 0.5267], ["N", 0.5, 0.0, 0.5267], ["N", 0.6667, 0.3333, 0.5267], ["N", 0.8333, 0.6667, 0.5267], ["N", 0.8333, 0.1667, 0.5267], ["Ga", 0.0, 0.5, 0.4852], ["Ga", 0.1667, 0.8333, 0.4852], ["Ga", 0.0, 0.0, 0.4852], ["Ga", 0.1667, 0.3333, 0.4852], ["Ga", 0.3333, 0.6667, 0.4852], ["Ga", 0.3333, 0.1667, 0.4852], ["Ga", 0.5, 0.5, 0.4852], ["Ga", 0.6667, 0.8333, 0.4852], ["Ga", 0.5, 0.0, 0.4852], ["Ga", 0.6667, 0.3333, 0.4852], ["Ga", 0.8333, 0.6667, 0.4852], ["Ga", 0.8333, 0.1667, 0.4852], ["N", 0.1667, 0.6667, 0.4716], ["N", 0.3333, 1.0, 0.4716], ["N", 0.1667, 0.1667, 0.4716], ["N", 0.3333, 0.5, 0.4716], ["N", 0.5, 0.8333, 0.4716], ["N", 0.5, 0.3333, 0.4716], ["N", 0.6667, 0.6667, 0.4716], ["N", 0.8333, 1.0, 0.4716], ["N", 0.6667, 0.1667, 0.4716], ["N", 0.8333, 0.5, 0.4716], ["N", 0.0, 0.8333, 0.4716], ["N", 1.0, 0.3333, 0.4716], ["Ga", 0.1667, 0.6667, 0.4301], ["Ga", 0.3333, 1.0, 0.4301], ["Ga", 0.1667, 0.1667, 0.4301], ["Ga", 0.3333, 0.5, 0.4301], ["Ga", 0.5, 0.8333, 0.4301], ["Ga", 0.5, 0.3333, 0.4301], ["Ga", 0.6667, 0.6667, 0.4301], ["Ga", 0.8333, 1.0, 0.4301], ["Ga", 0.6667, 0.1667, 0.4301], ["Ga", 0.8333, 0.5, 0.4301], ["Ga", 0.0, 0.8333, 0.4301], ["Ga", 1.0, 0.3333, 0.4301], ["N", 0.0, 0.5, 0.4165], ["N", 0.1667, 0.8333, 0.4165], ["N", 0.0, 0.0, 0.4165], ["N", 0.1667, 0.3333, 0.4165], ["N", 0.3333, 0.6667, 0.4165], ["N", 0.3333, 0.1667, 0.4165], ["N", 0.5, 0.5, 0.4165], ["N", 0.6667, 0.8333, 0.4165], ["N", 0.5, 0.0, 0.4165], ["N", 0.6667, 0.3333, 0.4165], ["N", 0.8333, 0.6667, 0.4165], ["N", 0.8333, 0.1667, 0.4165], ["Ga", 0.0, 0.5, 0.3749], ["Ga", 0.1667, 0.8333, 0.3749], ["Ga", 0.0, 0.0, 0.3749], ["Ga", 0.1667, 0.3333, 0.3749], ["Ga", 0.3333, 0.6667, 0.3749], ["Ga", 0.3333, 0.1667, 0.3749], ["Ga", 0.5, 0.5, 0.3749], ["Ga", 0.6667, 0.8333, 0.3749], ["Ga", 0.5, 0.0, 0.3749], ["Ga", 0.6667, 0.3333, 0.3749], ["Ga", 0.8333, 0.6667, 0.3749], ["Ga", 0.8333, 0.1667, 0.3749], ["N", 0.1667, 0.6667, 0.3614], ["N", 0.3333, 1.0, 0.3614], ["N", 0.1667, 0.1667, 0.3614], ["N", 0.3333, 0.5, 0.3614], ["N", 0.5, 0.8333, 0.3614], ["N", 0.5, 0.3333, 0.3614], ["N", 0.6667, 0.6667, 0.3614], ["N", 0.8333, 1.0, 0.3614], ["N", 0.6667, 0.1667, 0.3614], ["N", 0.8333, 0.5, 0.3614], ["N", 0.0, 0.8333, 0.3614], ["N", 1.0, 0.3333, 0.3614], ["H", 0.3333, 1.0, 0.3397], ["H", 0.1667, 0.1667, 0.3397], ["H", 0.3333, 0.5, 0.3397], ["H", 0.5, 0.8333, 0.3397], ["H", 0.6667, 0.6667, 0.3397], ["H", 0.6667, 0.1667, 0.3397], ["H", 0.8333, 0.5, 0.3397], ["H", 0.0, 0.8333, 0.3397], ["H", 1.0, 0.3333, 0.3397], ["Ga", 0.001, 0.4996, 0.9992], ["Ga", 0.1681, 0.834, 0.0011], ["Ga", 0.0033, 0.0035, 0.9992], ["Ga", 0.169, 0.3371, 0.0008], ["Ga", 0.3351, 0.6685, 0.0003], ["Ga", 0.3368, 0.1698, 0.9988], ["Ga", 0.5023, 0.5071, 0.0001], ["Ga", 0.6706, 0.837, 0.9983], ["Ga", 0.5014, 0.001, 0.0025], ["Ga", 0.6612, 0.3312, 0.9997], ["Ga", 0.8345, 0.6735, 0.0016], ["Ga", 0.8328, 0.1654, 0.9993], ["N", 0.1668, 0.6652, 0.0138], ["N", 0.3352, 0.0035, 0.014], ["N", 0.1706, 0.1693, 0.0131], ["N", 0.335, 0.5039, 0.0143], ["N", 0.5032, 0.8348, 0.0135], ["N", 0.4995, 0.338, 0.0133], ["N", 0.6683, 0.6726, 0.0143], ["N", 0.8355, 0.0008, 0.0133], ["N", 0.6676, 0.1691, 0.0138], ["N", 0.8321, 0.5002, 0.0123], ["N", 0.0041, 0.8377, 0.014], ["N", 0.9982, 0.3324, 0.0132], ["Ga", 0.1666, 0.666, 0.055], ["Ga", 0.3334, 0.001, 0.0552], ["Ga", 0.1673, 0.1667, 0.0546], ["Ga", 0.3337, 0.5006, 0.0552], ["Ga", 0.5009, 0.833, 0.055], ["Ga", 0.4996, 0.334, 0.0547], ["Ga", 0.6666, 0.6678, 0.0551], ["Ga", 0.8335, 0.9997, 0.0546], ["Ga", 0.6675, 0.1676, 0.0551], ["Ga", 0.8332, 0.4997, 0.0544], ["Ga", 0.0007, 0.8345, 0.0551], ["Ga", 0.9994, 0.333, 0.0547], ["N", 0.0, 0.5, 0.0687], ["N", 0.1667, 0.8333, 0.0687], ["N", 0.0, 0.0, 0.0687], ["N", 0.1667, 0.3333, 0.0687], ["N", 0.3333, 0.6667, 0.0687], ["N", 0.3333, 0.1667, 0.0687], ["N", 0.5, 0.5, 0.0687], ["N", 0.6667, 0.8333, 0.0687], ["N", 0.5, 0.0, 0.0687], ["N", 0.6667, 0.3333, 0.0687], ["N", 0.8333, 0.6667, 0.0687], ["N", 0.8333, 0.1667, 0.0687], ["Ga", 0.0, 0.5, 0.1102], ["Ga", 0.1667, 0.8333, 0.1102], ["Ga", 0.0, 0.0, 0.1102], ["Ga", 0.1667, 0.3333, 0.1102], ["Ga", 0.3333, 0.6667, 0.1102], ["Ga", 0.3333, 0.1667, 0.1102], ["Ga", 0.5, 0.5, 0.1102], ["Ga", 0.6667, 0.8333, 0.1102], ["Ga", 0.5, 0.0, 0.1102], ["Ga", 0.6667, 0.3333, 0.1102], ["Ga", 0.8333, 0.6667, 0.1102], ["Ga", 0.8333, 0.1667, 0.1102], ["N", 0.1667, 0.6667, 0.1238], ["N", 0.3333, 1.0, 0.1238], ["N", 0.1667, 0.1667, 0.1238], ["N", 0.3333, 0.5, 0.1238], ["N", 0.5, 0.8333, 0.1238], ["N", 0.5, 0.3333, 0.1238], ["N", 0.6667, 0.6667, 0.1238], ["N", 0.8333, 1.0, 0.1238], ["N", 0.6667, 0.1667, 0.1238], ["N", 0.8333, 0.5, 0.1238], ["N", 0.0, 0.8333, 0.1238], ["N", 1.0, 0.3333, 0.1238], ["Ga", 0.1667, 0.6667, 0.1653], ["Ga", 0.3333, 1.0, 0.1653], ["Ga", 0.1667, 0.1667, 0.1653], ["Ga", 0.3333, 0.5, 0.1653], ["Ga", 0.5, 0.8333, 0.1653], ["Ga", 0.5, 0.3333, 0.1653], ["Ga", 0.6667, 0.6667, 0.1653], ["Ga", 0.8333, 1.0, 0.1653], ["Ga", 0.6667, 0.1667, 0.1653], ["Ga", 0.8333, 0.5, 0.1653], ["Ga", 0.0, 0.8333, 0.1653], ["Ga", 1.0, 0.3333, 0.1653], ["N", 0.0, 0.5, 0.1789], ["N", 0.1667, 0.8333, 0.1789], ["N", 0.0, 0.0, 0.1789], ["N", 0.1667, 0.3333, 0.1789], ["N", 0.3333, 0.6667, 0.1789], ["N", 0.3333, 0.1667, 0.1789], ["N", 0.5, 0.5, 0.1789], ["N", 0.6667, 0.8333, 0.1789], ["N", 0.5, 0.0, 0.1789], ["N", 0.6667, 0.3333, 0.1789], ["N", 0.8333, 0.6667, 0.1789], ["N", 0.8333, 0.1667, 0.1789], ["Ga", 0.0, 0.5, 0.2205], ["Ga", 0.1667, 0.8333, 0.2205], ["Ga", 0.0, 0.0, 0.2205], ["Ga", 0.1667, 0.3333, 0.2205], ["Ga", 0.3333, 0.6667, 0.2205], ["Ga", 0.3333, 0.1667, 0.2205], ["Ga", 0.5, 0.5, 0.2205], ["Ga", 0.6667, 0.8333, 0.2205], ["Ga", 0.5, 0.0, 0.2205], ["Ga", 0.6667, 0.3333, 0.2205], ["Ga", 0.8333, 0.6667, 0.2205], ["Ga", 0.8333, 0.1667, 0.2205], ["N", 0.1667, 0.6667, 0.234], ["N", 0.3333, 1.0, 0.234], ["N", 0.1667, 0.1667, 0.234], ["N", 0.3333, 0.5, 0.234], ["N", 0.5, 0.8333, 0.234], ["N", 0.5, 0.3333, 0.234], ["N", 0.6667, 0.6667, 0.234], ["N", 0.8333, 1.0, 0.234], ["N", 0.6667, 0.1667, 0.234], ["N", 0.8333, 0.5, 0.234], ["N", 0.0, 0.8333, 0.234], ["N", 1.0, 0.3333, 0.234], ["H", 0.3333, 1.0, 0.2557], ["H", 0.1667, 0.1667, 0.2557], ["H", 0.3333, 0.5, 0.2557], ["H", 0.5, 0.8333, 0.2557], ["H", 0.6667, 0.6667, 0.2557], ["H", 0.6667, 0.1667, 0.2557], ["H", 0.8333, 0.5, 0.2557], ["H", 0.0, 0.8333, 0.2557], ["H", 1.0, 0.3333, 0.2557], ["O", 0.6704, 0.8461, 0.9581], ["Y", 0.1671, 0.9898, 0.6647], ["Y", 0.9376, 0.1659, 0.8769], ["Y", 0.4717, 0.4848, 0.8832], ["Y", 0.0086, 0.1766, 0.6621], ["O", 0.3368, 0.6922, 0.6327], ["O", 0.7742, 0.1456, 0.7904], ["O", 0.9012, 0.6724, 0.9102], ["O", 0.18, 0.0565, 0.7375], ["O", 0.5892, 0.9081, 0.734], ["O", 0.3393, 0.1504, 0.6337], ["Y", 0.8019, 0.7934, 0.6619], ["O", 0.8399, 0.812, 0.8655], ["O", 0.0792, 0.1196, 0.85], ["Y", 0.3611, 0.0007, 0.8149], ["Ti", 0.6794, 0.605, 0.7905], ["Ti", 0.8331, 0.6492, 0.8752], ["O", 0.1919, 0.1851, 0.6812], ["O", 0.1819, 0.6915, 0.6795], ["Y", 0.4123, 0.711, 0.8175], ["O", 0.5738, 0.174, 0.8252], ["O", 0.9932, 0.4948, 0.9598], ["O", 0.7998, 0.1323, 0.9612], ["O", 0.1913, 0.8271, 0.9629], ["O", 0.2174, 0.7047, 0.9119], ["Ti", 0.4927, 0.1687, 0.656], ["O", 0.3212, 0.612, 0.7346], ["O", 0.3465, 0.6839, 0.9604], ["O", 0.0755, 0.3004, 0.9066], ["O", 0.9027, 0.4614, 0.8043], ["O", 0.6683, 0.4785, 0.872], ["Y", 0.74, 0.3838, 0.8372], ["O", 0.9957, 0.767, 0.7502], ["Y", 0.5161, 0.7033, 0.7092], ["O", 0.5925, 0.4293, 0.8068], ["O", 0.9838, 0.3259, 0.6849], ["O", 0.36, 0.002, 0.6809], ["O", 0.3669, 0.1736, 0.791], ["O", 0.6657, 0.8507, 0.6336], ["O", 0.3525, 0.1711, 0.9591], ["Ti", 0.6802, 0.0171, 0.9351], ["O", 0.6406, 0.3175, 0.96], ["Y", 0.6918, 0.9323, 0.774], ["Ti", 0.1956, 0.0969, 0.8751], ["Ti", 0.2798, 0.4768, 0.761], ["O", 0.7001, 0.6882, 0.7008], ["O", 0.7954, 0.0, 0.907], ["O", 0.6392, 0.6804, 0.9088], ["Y", 0.513, 0.038, 0.7161], ["O", 0.2389, 0.5298, 0.7937], ["O", 0.8341, 0.6829, 0.963], ["Y", 0.181, 0.1906, 0.9362], ["Y", 0.8736, 0.8496, 0.9307], ["O", 0.9385, 0.4762, 0.7397], ["O", 0.0133, 0.0118, 0.9604], ["Ti", 0.3334, 0.8109, 0.6567], ["O", 0.9968, 0.9901, 0.6364], ["O", 0.9902, 0.7989, 0.6809], ["O", 0.4931, 0.9924, 0.6343], ["O", 0.4988, 0.998, 0.9621], ["Ti", 0.6639, 0.9878, 0.6569], ["Y", 0.6429, 0.836, 0.875], ["Ti", 0.0071, 0.6622, 0.6581], ["Y", 0.9345, 0.9286, 0.8243], ["O", 0.8977, 0.5307, 0.6849], ["O", 0.5057, 0.2157, 0.7403], ["O", 0.5101, 0.845, 0.9156], ["O", 0.1126, 0.3558, 0.7465], ["O", 0.8174, 0.1553, 0.6349], ["O", 0.8614, 0.6687, 0.6343], ["O", 0.4808, 0.6403, 0.8541], ["Y", 0.8227, 0.5084, 0.9425], ["O", 0.6401, 0.1455, 0.6791], ["O", 0.7968, 0.9899, 0.6787], ["O", 0.2533, 0.7675, 0.8311], ["O", 0.5138, 0.9246, 0.7986], ["O", 0.6835, 0.5325, 0.7567], ["O", 0.1921, 0.3287, 0.6354], ["Y", 0.1002, 0.5041, 0.711], ["O", 0.64, 0.1495, 0.9185], ["O", 0.3701, 0.4678, 0.6898], ["O", 0.3221, 0.2567, 0.8926], ["O", 0.3904, 0.3887, 0.7573], ["Ti", 0.0623, 0.9374, 0.7638], ["O", 0.9149, 0.9607, 0.7769], ["Y", 0.3346, 0.8605, 0.8782], ["O", 0.5137, 0.5517, 0.9624], ["Ti", 0.3566, 0.3684, 0.6589], ["O", 0.8054, 0.2259, 0.8512], ["O", 0.5826, 0.7025, 0.7879], ["O", 0.4891, 0.4853, 0.6347], ["Ti", 0.6733, 0.0788, 0.828], ["O", 0.4965, 0.8516, 0.6794], ["Ti", 0.497, 0.3124, 0.7736], ["Y", 0.3317, 0.2496, 0.7187], ["O", 0.3597, 0.992, 0.9172], ["O", 0.6403, 0.2972, 0.6331], ["O", 0.7649, 0.9678, 0.8341], ["Ti", 0.3172, 0.8259, 0.9404], ["O", 0.9872, 0.5111, 0.6339], ["O", 0.842, 0.7027, 0.8094], ["O", 0.5285, 0.9348, 0.8543], ["O", 0.2719, 0.0022, 0.8577], ["Ti", 0.4962, 0.1377, 0.9404], ["Y", 0.1596, 0.4887, 0.9321], ["Y", 0.0391, 0.6788, 0.8125], ["O", 0.0735, 0.0144, 0.9036], ["Ti", 0.5095, 0.6713, 0.9374], ["O", 0.4698, 0.2887, 0.679], ["Y", 0.8239, 0.339, 0.6612], ["Y", 0.9378, 0.3459, 0.7739], ["O", 0.1749, 0.8261, 0.6352], ["Y", 0.842, 0.6135, 0.7235], ["O", 0.3664, 0.5375, 0.9149], ["O", 0.1792, 0.3495, 0.9625], ["O", 0.1248, 0.9121, 0.7997], ["O", 0.9397, 0.6059, 0.8535]]}, "definitions": "The barrier for holes is the channel's valence edge less the insulator's, and that for electrons is the insulator's conduction edge less the channel's. By our own rule, the glass's valence edge passes over one filled level for every 20 anions, which in oxides usually puts it 0.2 to 0.7 eV under the highest, and with nitrogen can put it further. Its conduction edge passes over up to as many empty levels that are spread over fewer than ten atoms.", "run_times": ["r²SCAN and HSE06 on the channel's crystal (4 atoms): 11 s on 16 vCPUs (Intel Xeon).", "melt, quench and vibrations of the glass with PET-MAD, 6 runs (100 atoms): 2,021 to 2,573 s each on 4 vCPUs (AMD EPYC).", "r²SCAN relaxation of the glass in the DFT code, 6 runs (100 atoms): 117 to 569 s each on 16 vCPUs (AMD EPYC, Intel Xeon).", "levels of the glass in the DFT code, once with HSE06 and twice with dielectric-dependent PBE0, 6 runs (100 atoms): 233 to 410 s each on 16 vCPUs (AMD EPYC, Intel Xeon).", "melt and quench of the insulator on the channel with PET-MAD, 10 runs (285 atoms): 504 to 1,901 s each on 16 vCPUs (AMD EPYC, Intel Xeon).", "r²SCAN relaxation of the stack in the DFT code, 10 runs (375 atoms): 374 to 1,716 s each on 16 vCPUs (Intel Xeon)."]}